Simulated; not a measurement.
{"subject": "Segregation of S in place of Si to the (113) twin boundary of TiSi2 (C54)", "series": ["Guests in place of Si at the (113) twin boundary of TiSi2 (C54), in which the guest changes", "S in place of Si at the grain boundaries of TiSi2 (C54), in which the boundary changes"], "method": "Plane-wave PAW r²SCAN, at a cutoff of 360 eV, with no spin–orbit coupling, zero-point energy or entropy. The periodic cell has 144 sites and one guest for every 0.72 nm² of the boundary, 8.3 Å from its images. Its size is fixed, and its second boundary, whose atoms are held, is 14.3 Å away. The learned potential PET-MAD proposed forms at the boundary from 69 starts. r²SCAN relaxed 6 of those forms, mostly the likeliest to be lowest. The perfect crystal, in a cell of 96 sites, was searched likewise. Throughout, the perfect crystal included, the guest replaces one Si atom. It may prefer another sort of site, which isn't compared here. A guest beside a vacancy wasn't tried, and a large one may lie lower there. Relaxations ran to 0.015 eV/Å, looser than the program's default, on 5 k-points with a Gaussian smearing of 0.25 eV. Each energy is a single point on 28 k-points, at a smearing of 0.15 eV, with a search for lower electronic states, extrapolated to no smearing. In those the program solves a few k-points and interpolates to the rest, which isn't its default, and the search's trials take a coarser mesh. The other cells' meshes are about as dense. The other methods are such single points on r²SCAN's lowest structures, scaled to their own volume of TiSi2: PBEsol (330 eV, lengths × 0.996) and RPBE (330 eV, lengths × 1.0114). Neighbours are an element's atoms up to 1.25 times as far as its nearest. A segregation energy is a form's energy less that of the guest's lowest form in the perfect crystal, so a negative one means that the boundary binds it. Whether the guest would dissolve or precipitate isn't tested.", "known_errors": "In our tests on 6 cases in conducting compounds, twice the area moved the lowest segregation energy by 0.03 eV on average (3% of the mean size, and at most 0.05 eV), and the change in the work of separation by 0.02 eV on average (2% of the mean size, and at most 0.03 eV). Harder searches on other potentials found a form over 0.05 eV lower, in the bulk or at the boundary, in 1 of 20 random cases, and on the faces in 1 of 20. The wider cells were of NiAl, RuAl and TiN, the searches were in those, ZrN and TaN, and neither had a silicide or an antisite.", "lab_check": "Too few measurements could be compared to pass or fail our segregation energies in conducting compounds. Against the only one, a loosely measured free energy in NiAl, r²SCAN bound the guest too strongly, by 438% of the measured size.", "clean_boundary": {"method": "r²SCAN", "crystal": "C54", "disorientation_deg": 68.98, "energy_J_m2": 1.369, "excess_volume_A": 0.21, "work_of_separation_J_m2": 2.84, "roomiest_hole_radius_A": 2.13, "roomiest_hole_radius_in_the_bulk_A": 1.74, "repeat_in_coincidence_cells": 1, "found_by": "A search of 7,218 trials on interatomic potentials, ranked by the learned PET-MAD, varied the grains' slide, the boundary's number of atoms and its repeat, at the crystal's composition. r²SCAN relaxed the lowest candidates, and this is the lowest of those that ended soundly, or the simplest that ties with it. Another form lies within 3% of its energy."}, "in_the_perfect_crystal": [{"form": "in place of Si", "r²SCAN": {"site_without_the_guest": {"neighbours": "5 Si at a mean 2.66 Å and 5 Ti at a mean 2.67 Å", "Voronoi_volume_A3": 13.9}, "guest_to_neighbours_A": {"Ti": [2.47, 2.48, 2.66, 2.66, 2.74], "Si": [2.63, 2.64, 2.71, 2.92, 2.92, 3.22, 3.22, 3.24, 3.25]}, "guest_Voronoi_volume_A3": 14.2, "largest_move_of_the_host_A": 0.13, "guest_Bader_charge_e": -1.15}}], "at_the_boundary": [{"form": "in place of Si, 0.8 Å from the plane (the tightest site)", "such_places_per_nm2": 2.79, "r²SCAN": {"site_without_the_guest": {"neighbours": "5 Si at a mean 2.67 Å and 5 Ti at a mean 2.57 Å", "Voronoi_volume_A3": 13.5}, "guest_to_neighbours_A": {"Ti": [2.33, 2.46, 2.48, 2.57, 2.6], "Si": [2.54, 2.69, 2.77, 3.05, 3.1]}, "guest_Voronoi_volume_A3": 13.7, "largest_move_of_the_host_A": 0.26, "guest_Bader_charge_e": -1.36, "segregation_energy_eV": -0.32}}, {"form": "in place of Si, 1.0 Å from the plane (the roomiest site)", "such_places_per_nm2": 2.79, "r²SCAN": {"site_without_the_guest": {"neighbours": "7 Si at a mean 2.86 Å and 5 Ti at a mean 2.83 Å", "Voronoi_volume_A3": 15.9}, "guest_to_neighbours_A": {"Si": [2.43, 2.83, 2.85, 2.96], "Ti": [2.46, 2.58, 2.65, 2.81]}, "guest_Voronoi_volume_A3": 16.3, "largest_move_of_the_host_A": 0.24, "guest_Bader_charge_e": -1.13, "segregation_energy_eV": -0.31}}, {"form": "in place of Si, 2.1 Å from the plane", "such_places_per_nm2": 2.79, "r²SCAN": {"site_without_the_guest": {"neighbours": "5 Ti at a mean 2.66 Å and 6 Si at a mean 2.82 Å", "Voronoi_volume_A3": 14.6}, "guest_to_neighbours_A": {"Ti": [2.41, 2.47, 2.56, 2.73, 2.74], "Si": [2.59, 2.65, 2.9, 2.92, 3.23, 3.23]}, "guest_Voronoi_volume_A3": 14.8, "largest_move_of_the_host_A": 0.18, "guest_Bader_charge_e": -1.15, "segregation_energy_eV": -0.29}}, {"form": "in place of Si, 1.8 Å from the plane", "such_places_per_nm2": 2.79, "r²SCAN": {"site_without_the_guest": {"neighbours": "6 Si at a mean 2.78 Å and 5 Ti at a mean 2.71 Å", "Voronoi_volume_A3": 15.1}, "guest_to_neighbours_A": {"Ti": [2.51, 2.55, 2.55, 2.67, 2.78], "Si": [2.64, 2.75, 2.79, 2.96, 3.06, 3.18, 3.25]}, "guest_Voronoi_volume_A3": 15.3, "largest_move_of_the_host_A": 0.19, "guest_Bader_charge_e": -1.15, "segregation_energy_eV": -0.12}}, {"form": "in place of Si, 0.5 Å from the plane", "such_places_per_nm2": 2.79, "r²SCAN": {"site_without_the_guest": {"neighbours": "4 Ti at a mean 2.56 Å and 6 Si at a mean 2.77 Å", "Voronoi_volume_A3": 14.4}, "guest_to_neighbours_A": {"Ti": [2.35, 2.4, 2.48, 2.53], "Si": [2.54, 2.6, 2.85, 2.87]}, "guest_Voronoi_volume_A3": 14.5, "largest_move_of_the_host_A": 0.19, "guest_Bader_charge_e": -1.22, "segregation_energy_eV": -0.11}}, {"form": "in place of Si, 1.6 Å from the plane", "such_places_per_nm2": 2.79, "r²SCAN": {"site_without_the_guest": {"neighbours": "5 Si at a mean 2.54 Å and 4 Ti at a mean 2.68 Å", "Voronoi_volume_A3": 13.6}, "guest_to_neighbours_A": {"Si": [2.23, 2.57, 2.6], "Ti": [2.41, 2.49, 2.68, 2.92]}, "guest_Voronoi_volume_A3": 14.1, "largest_move_of_the_host_A": 0.34, "guest_Bader_charge_e": -1.32, "segregation_energy_eV": 0.0}}], "lowest_form": {"segregation_energy_eV": {"r²SCAN": -0.32, "PBEsol": -0.35, "RPBE": -0.32}, "agreement": "The methods agree on the sign. In r²SCAN, PBEsol and RPBE the boundary binds the guest. They span 0.03 eV, or 9% of the largest."}, "cohesion": {"method": "The cell is parted at a weak cut, though not the weakest, by 13 Å of vacuum, with a dipole correction, and relaxed. The change in the work of separation is the guest's energy on the faces less that in its lowest form at the boundary (Rice and Wang's measure), so a positive one strengthens it and a negative one embrittles it. This is ideal brittle parting, with no plasticity, and it matters only as far as the guest gathers there. r²SCAN relaxed 6 of the potential's forms on the faces.", "lab_check": "Too few measurements could be compared to pass or fail our changes to cohesion in conducting compounds. r²SCAN had the right sign for 0 of 2 guests that mechanical tests find to strengthen NiAl's boundaries, or for 2 of 2 with the guest left where the cut finds it. No other compound was checked.", "doubts": ["Some of these results are doubtful; see the notes after them."], "with_the_guest_in_its_lowest_form_on_or_just_under_either_face": {"form": "1.1 Å beyond the outermost plane of a face that ends in Si, with one Si site left empty on the other face", "r²SCAN": {"site_without_the_guest": {"neighbours": "3 Si at a mean 2.60 Å and 3 Ti at a mean 2.61 Å"}, "guest_to_neighbours_A": {"Si": [2.19], "Ti": [2.43, 2.47]}, "largest_move_of_the_host_A": 1.21, "guest_Bader_charge_e": -1.23, "change_in_work_function_eV": 0.19}}, "with_the_guest_left_where_that_cut_finds_it": "the same form", "notes_on_the_results": {"doubts": ["A form that counts on the faces moves three or more of the host's atoms by over 0.6 Å in this narrow cell, so its energy may depend on the coverage. ", "So its faces are metastable, and the value of a guest that disturbs them is unsure by up to about 0.5 eV."]}}, "structure": {"about": "The lowest form at the boundary, relaxed in r²SCAN, in Å, from the guest outwards. The boundary is normal to z.", "cell": [[9.515, 0.0, 0.0], [3.6, 7.522, 0.0], [0.0, 0.0, 28.52]], "atoms": "S 0.00 0.00 0.00; Ti -0.97 0.86 -1.94; Ti 0.13 -2.14 -1.22; Ti -2.23 -0.91 0.61; Si -1.13 0.78 2.14; Ti 1.30 1.89 1.16; Ti 2.39 -0.87 0.54; Si 0.11 -2.27 1.43; Si 1.54 1.91 -1.29; Si 1.51 -0.38 -2.62; Si 1.28 -0.40 2.80; Si -1.10 3.11 0.19; Si -1.05 -1.33 -3.44; Si -3.32 1.75 -1.23; Ti -1.09 -1.47 3.56; Si -2.38 -3.31 -0.12; Si 2.40 -3.31 -0.12; Ti -3.41 1.94 1.22; Si -3.28 -0.40 -2.52; Si 3.65 0.79 2.00; Ti 3.75 0.83 -1.97; Si -1.03 3.19 -2.89; Ti 1.33 2.03 -3.70; Si 1.33 1.96 3.74; Ti -1.09 3.16 2.92; Si -3.51 -0.39 2.76; Si -2.10 -3.24 -2.38; Si -2.34 -3.26 2.27; Si -4.61 -0.03 0.08; Si 2.42 -3.24 2.28; Si -1.00 0.92 -4.49; Si 3.68 3.05 0.21; Si -1.11 0.87 4.58; Si 2.64 -3.27 -2.38; Ti 1.31 -2.54 -4.31; Si 3.69 -1.36 -3.45; Si 1.28 -2.63 4.38; Ti -4.64 -2.19 -1.25; Si -4.65 -2.19 1.38; Ti 3.68 -1.48 3.56; Si 1.30 -0.19 -5.21; Ti -3.43 2.02 -3.67; Si -3.43 1.97 3.75; Ti 1.29 -0.26 5.31; Ti 3.68 3.13 2.93; Si 3.75 3.19 -2.87; Si 3.64 0.88 4.52; Si 3.75 0.92 -4.50; Ti -3.45 -2.53 -4.29; Si -3.47 -2.63 4.38; Si -3.46 -0.19 -5.20; Ti -1.06 -1.35 -6.01; Ti -3.48 -0.27 5.31; Si -1.07 -1.43 6.11; Si -1.02 -3.72 -5.06; Si -1.14 -3.74 5.10; Si 0.11 2.73 -5.83; Ti 0.12 2.64 5.89; Ti -2.25 1.56 -6.61; Ti 3.69 -1.36 -6.02; Si -2.25 1.49 6.69; Ti 2.51 1.56 -6.62; Si 3.69 -1.43 6.10; Si 2.52 1.49 6.68; Si 1.33 -2.49 -6.84; Si 0.15 0.41 -7.39; Si 1.24 -2.52 6.88; Si 0.07 0.38 7.44; Si -3.42 -2.49 -6.83; Si 4.87 2.72 -5.83; Ti 4.87 2.63 5.89; Si -3.51 -2.52 6.88; Si -1.13 -3.61 -7.58; Si -2.29 -0.70 -8.16; Si -5.79 -3.73 -5.07; Si 2.47 -0.70 -8.16; Ti -1.10 -3.68 7.64; Ti -2.28 -0.76 8.25; Si -5.89 -3.74 5.10; Ti 2.47 -0.76 8.25; Ti 0.11 2.76 -8.38; Si 0.15 2.69 8.44; Si 4.82 0.38 7.43; Si 4.91 0.41 -7.38; Ti 0.10 -1.86 -8.96; Si 0.12 -1.92 9.06; Si -2.24 1.62 -9.16; Si -2.30 1.61 9.21; Si 2.52 1.62 -9.16; Si 2.45 1.61 9.20; Si 0.09 0.51 -9.88; Ti 0.13 0.43 9.97; Ti 4.87 2.76 -8.37; Si 4.91 2.69 8.44; Si -5.88 -3.61 -7.58; Ti -4.65 -1.86 -8.95; Ti -5.86 -3.68 7.64; Si -4.64 -1.92 9.06; Si -2.26 -3.00 -9.74; Si 2.49 -3.00 -9.74; Si -2.32 -3.02 9.78; Si 2.43 -3.02 9.78; Ti -2.32 -0.65 -10.70; Ti 2.44 -0.65 -10.70; Si 4.84 0.51 -9.88; Si -2.25 -0.76 10.82; Si -1.11 3.43 -10.51; Ti 4.89 0.43 9.97; Si 2.51 -0.76 10.82; Ti -1.07 3.40 10.58; Ti 1.29 2.24 -11.34; Si 0.08 -1.74 -11.50; Si 3.64 3.43 -10.51; Si 1.29 2.23 11.37; Ti 3.68 3.40 10.58; Si -0.01 -1.71 11.73; Si -1.22 1.17 11.87; Ti -3.46 2.24 -11.34; Si -1.05 1.11 -11.99; Si -3.47 2.23 11.37; Si 3.54 1.17 11.87; Si -4.68 -1.74 -11.50; Si 3.70 1.11 -11.99; Si -4.77 -1.71 11.73; Si -2.33 -2.92 -12.24; Si 2.43 -2.92 -12.24; Ti -2.26 -2.95 12.31; Ti 2.50 -2.95 12.31; Si 1.25 0.05 -12.87; Ti 1.30 0.10 13.01; Si -3.50 0.05 -12.87; Ti -3.46 0.10 13.01; Si -1.07 3.61 13.01; Ti -1.17 3.46 -13.05; Ti -1.12 -1.21 -13.68; Ti 3.59 3.46 -13.05; Si 3.69 3.61 13.01; Ti 3.64 -1.21 -13.68; Si -1.01 1.21 14.13; Si 1.31 2.30 -14.02; Si 1.23 -2.10 -14.21; Si -3.45 2.30 -14.02; Si 3.75 1.21 14.13; Si -3.53 -2.10 -14.21"}, "run_times": ["relaxations with the learned potential PET-MAD, which propose the guest's sites, 3 runs (96 to 144 atoms): 54 to 489 s each on 16 vCPUs (AMD EPYC, Intel Xeon).", "r²SCAN relaxation, 23 runs (96 to 144 atoms): 67 to 608 s each on 8 vCPUs (AMD EPYC, Intel Xeon).", "r²SCAN single point, with a search for lower electronic states, in the DFT code, 2 runs (96 atoms): 236 to 284 s each on 8 vCPUs (AMD EPYC, Intel Xeon).", "PBEsol stresses of the perfect crystal, for its lattice, in the DFT code (6 atoms): 76 s on 16 vCPUs (AMD EPYC).", "PBEsol single point, with a search for lower electronic states, in the DFT code, 2 runs (96 atoms): 142 to 220 s each on 8 vCPUs (AMD EPYC, Intel Xeon).", "RPBE stresses of the perfect crystal, for its lattice, in the DFT code (6 atoms): 59 s on 16 vCPUs (AMD EPYC).", "RPBE single point, with a search for lower electronic states, in the DFT code, 2 runs (96 atoms): 121 to 164 s each on 8 vCPUs (AMD EPYC, Intel Xeon).", "r²SCAN single point, with a search for lower electronic states, in the DFT code, 2 runs (144 atoms): 31 to 73 s each on one H200.", "r²SCAN single point, with a search for lower electronic states, in the DFT code, 6 runs (144 atoms): 396 to 510 s each on 16 vCPUs (AMD EPYC, Intel Xeon).", "PBEsol single point, with a search for lower electronic states, in the DFT code (144 atoms): 228 s on 16 vCPUs (AMD EPYC).", "PBEsol single point, with a search for lower electronic states, in the DFT code (144 atoms): 20 s on one H200.", "RPBE single point, with a search for lower electronic states, in the DFT code (144 atoms): 273 s on 16 vCPUs (AMD EPYC).", "RPBE single point, with a search for lower electronic states, in the DFT code, 2 runs (144 atoms): 18 to 22 s each on one H200.", "r²SCAN single point, with a search for lower electronic states, in the DFT code, 2 runs (144 atoms): 55 to 60 s each on one H100.", "PBEsol single point, with a search for lower electronic states, in the DFT code, 2 runs (144 atoms): 24 to 29 s each on one H100.", "RPBE single point, with a search for lower electronic states, in the DFT code (144 atoms): 24 s on one H100."]}